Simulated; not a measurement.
{"formula": "C18H26Lu2N2O20", "space_group": "P-1", "property": "Bader charges", "method": {"name": "r²SCAN+rVV10, with Bader's analysis of the density", "program": "our DFT code", "known_error": "In our tests on over 100 crystals, our DFT code's and VASP's mean charges of an element differed by 0.01 e in the median, and by about 0.3 e at most, in perchlorates, where our DFT code's match a calculation with all the electrons."}, "notes": ["Sites are numbered by element in the order of the structure's list, and are given only where an element's atoms differ by 0.05 e or more.", "A Bader charge is not an oxidation state: in a salt it's usually smaller, and in an alloy it also counts how the atoms share the space.", "Our own script averages the atoms' charges, and gives any maximum of the density on a bond between two like atoms of a non-metal or metalloid to those atoms.", "The remaining notes are on the crystal's structure and ground state.", "The gap in r²SCAN+rVV10 is typically 20 to 30% too narrow, by our tests."], "values": {"mean_charges_e": {"N": -1.33, "H": 0.43, "Lu": 2.32, "C": 0.7, "O": -1.28}, "charges_of_unlike_sites_e": {"H1": 0.64, "H2": 0.62, "H3": 0.11, "H4": 0.65, "H5": 0.64, "H6": 0.65, "H7": 0.63, "H8": 0.15, "H9": 0.09, "H10": 0.65, "H11": 0.06, "H12": 0.63, "H13": 0.08, "C1": 0.58, "C2": 1.67, "C3": 1.7, "C4": 0.59, "C5": -0.02, "C6": 0.0, "C7": 0.0, "C8": -0.01, "C9": 1.76, "O1": -1.28, "O2": -1.26, "O3": -1.32, "O4": -1.26, "O5": -1.26, "O6": -1.28, "O7": -1.31, "O8": -1.3, "O9": -1.29, "O10": -1.28}, "mean_basin_volumes_Å3": {"N": 15.0, "H": 3.4, "Lu": 11.4, "C": 8.1, "O": 16.8}}, "structure": {"cell": {"a": 5.252, "b": 8.596, "c": 15.175, "alpha": 107.32, "beta": 90.91, "gamma": 95.08}, "sites": [["N", "2i", 0.153, 0.1427, 0.3903], ["H", "2i", 0.0529, 0.0192, 0.644], ["H", "2i", 0.0363, 0.9032, 0.8976], ["H", "2i", 0.0867, 0.2216, 0.2767], ["H", "2i", 0.3197, 0.1422, 0.6529], ["H", "2i", 0.1361, 0.7429, 0.9036], ["H", "2i", 0.2832, 0.8752, 0.1552], ["H", "2i", 0.2598, 0.9545, 0.0273], ["H", "2i", 0.2078, 0.5811, 0.5672], ["H", "2i", 0.2441, 0.0847, 0.5083], ["H", "2i", 0.4867, 0.7617, 0.1736], ["H", "2i", 0.3439, 0.6485, 0.0311], ["H", "2i", 0.4569, 0.069, 0.1024], ["H", "2i", 0.4317, 0.3825, 0.0564], ["Lu", "2i", 0.0584, 0.6474, 0.2578], ["C", "2i", 0.2199, 0.2303, 0.3338], ["C", "2i", 0.2264, 0.4662, 0.9067], ["C", "2i", 0.306, 0.7238, 0.4312], ["C", "2i", 0.3078, 0.1556, 0.4631], ["C", "2i", 0.3865, 0.6596, 0.5791], ["C", "2i", 0.4501, 0.3292, 0.3458], ["C", "2i", 0.431, 0.555, 0.9787], ["C", "2i", 0.4616, 0.7453, 0.5176], ["C", "2i", 0.5143, 0.4289, 0.2824], ["O", "2i", 0.0406, 0.5419, 0.8924], ["O", "2i", 0.1017, 0.6312, 0.4144], ["O", "2i", 0.1408, 0.1335, 0.6707], ["O", "2i", 0.1926, 0.8589, 0.9107], ["O", "2i", 0.2846, 1.0124, 0.0942], ["O", "2i", 0.2406, 0.3211, 0.8555], ["O", "2i", 0.3144, 0.7971, 0.1896], ["O", "2i", 0.3344, 0.4614, 0.2368], ["O", "2i", 0.2552, 0.5233, 0.7206], ["O", "2i", 0.3856, 0.7946, 0.3725]], "relaxed_in": "r²SCAN+rVV10", "starting_structure": "a measured one from the Crystallography Open Database"}, "ground_state": {"method": "r²SCAN+rVV10", "program": "our DFT code", "energy_above_hull_meV_per_atom": 116, "magnetic_order": "none"}, "notes_on_the_results": {"notes": ["The basins leave out 4% of the cell, where the density is under 0.001 electrons per bohr³.", "The remaining notes are on the crystal's structure and ground state.", "Its volume ends 9% smaller than in the measured structure from which it began. The calculation leaves out thermal and zero-point expansion."]}, "run_times": {"this_property": ["Our DFT code, r²SCAN+rVV10 single point with Bader charges (68 atoms, 64 k-points): 45 s on 16 vCPUs (AMD EPYC)."]}}